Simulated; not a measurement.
{"formula": "MgTiSiO5", "space_group": "Cc", "property": "refractive index and optical absorption", "method": {"name": "r²SCAN by independent particles, moved to HSE06's gap, without excitons, local fields, phonons or spin–orbit coupling", "program": "dft", "known_error": "In our tests on 54 crystals with direct gaps over 1.2 eV, it missed the refractive index measured below the gap by 3% on average, while Abbe numbers were about a quarter too high, and absorption near the edge was often only half the measured."}, "notes": ["The onsets share the error of HSE06's gap. In our tests on 35 oxides of early transition metals to which it gave over 4 eV, HSE06's gap was always wider than the measured one, mostly an edge of absorption, by 1.0 eV on average.", "Coordinates of k are in the reciprocal axes of the conventional cell.", "The remaining notes are on the crystal's structure and ground state.", "In a wide-gap oxide of Ti, V, Nb, Ta, Mo or W, the gap in r²SCAN is typically 0 to 15% below the measured edge of absorption, by our tests."], "caution": "The crystal's structure or ground state is in some doubt; see the notes after the results.", "values": {"refractive_index_at_long_wavelengths": 1.9, "electronic_permittivity": 3.59, "refractive_index_at_589_nm": 1.94, "refractive_index_at_589_nm_by_polarisation": {"along b": 1.89, "nearly perpendicular to the bc plane": 1.9, "at 4° from c": 2.02}, "birefringence_at_long_wavelengths": 0.109, "birefringence_at_589_nm": 0.13, "abbe_number": 27, "onset_of_direct_absorption_at_1_per_μm_eV": 4.83, "onset_above_band_gap_eV": 0.1, "onset_of_direct_absorption_at_10_per_μm_eV": 5.0, "direct_absorption_at_589_nm_per_μm": 0, "efficiency_of_an_ideal_solar_cell_0.5_μm_thick_by_direct_absorption_percent": 0.0}, "structure": {"cell": {"a": 6.817, "b": 8.139, "c": 7.076, "beta": 115.12}, "sites": [["Mg", "4a", 0, 0.1771, 0], ["Ti", "4a", 0.0669, 0.5108, 0.3017], ["Si", "4a", 0.0835, 0.1583, 0.5641], ["O", "4a", 0.0647, 0.415, 0.0656], ["O", "4a", 0.1727, 0.2883, 0.4446], ["O", "4a", 0.2487, 0.0078, 0.681], ["O", "4a", 0.3795, 0.447, 0.901], ["O", "4a", 0.5221, 0.2451, 0.2336]], "relaxed_in": "r²SCAN", "starting_structure": "a calculated one from the Materials Project"}, "ground_state": {"method": "r²SCAN", "program": "dft", "energy_above_hull_meV_per_atom": 62, "magnetic_order": "none"}, "notes_on_the_results": {"notes": ["Every transition is moved up by 1.28 eV, which makes the least direct gap 4.77 eV, as in HSE06. The band gap in HSE06 is 4.73 eV, and without phonons nothing is absorbed between the two.", "The transition across r²SCAN's least direct gap, at a point near k = (0.19, 0, 0.05), is weak: its Kane energy 2|p|²/m is 0.03 eV, as a mean over polarisations. No transition at that point up to 3.0 eV higher has a mean Kane energy of 1 eV.", "Some polarisation reaches 1 per μm at 4.80 eV, and at 4.90 eV all of them do, a spread of 0.09 eV. The first polarisation lies along b and the last perpendicular to the bc plane, 90° apart.", "Up to 12 eV, the mean ε₂, smoothed by 0.1 eV, has peaks of 4.6 at 5.8 eV and 3.5 at 8.9 eV.", "The remaining notes are on the crystal's structure and ground state.", "The crystal's relaxation moved far from the starting structure."]}, "run_times": {"this_property": ["HSE06 single point with band energies (16 atoms, 45 k-points, bands at 9 k-points): 15 s on 16 vCPUs (AMD EPYC).", "r²SCAN single point with independent-particle optics (16 atoms, 96 k-points, 108 bands, k·p interpolation between the k-points): 84 s on 4 vCPUs (Intel Xeon).", "r²SCAN single point with independent-particle optics (16 atoms, 96 k-points, 1 k-point for the optics, 34 empty bands): 49 s on 4 vCPUs (Intel Xeon).", "Together these used 13 vCPU-minutes."]}}